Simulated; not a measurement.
{"property": "adsorption energy beyond DFT", "adsorbate": "F", "adsorbate_name": "fluorine atom", "adsorbate_formula": "F", "surface": "TiN(111), with a full layer of O in the places of the next N", "series": ["Adsorption of single atoms on TiN(111), with a full layer of O in the places of the next N, changing the element", "Adsorption of the radicals CH3, NH2, OH and F on TiN(111), with a full layer of O in the places of the next N, changing the element", "Adsorption of F on TiN(111), changing how the surface is ended"], "definition": "The energy of the slab with one adsorbate, less those of the relaxed clean slab and the free adsorbate, so that a negative one means binding. It has no zero-point, thermal or spin–orbit term.", "slab": "The slab was cut from the bulk crystal, with 7 atomic layers, of which 4 are Ti. The lowest 3 are held at the bulk's places. A held layer of O covers its back. Its cell has 48 Ti, 36 N and 24 O, and one adsorbate on one side, which is 1.08 per nm².", "structures": "A value beyond DFT is from single points on r²SCAN+rVV10's lattice and structures, and not at its own minimum. The structure with the adsorbate is the lowest found in which it stays whole, from poses that learned potentials proposed. It is bonded to 1 Ti of the surface. Within the slab 3 Ti–N bonds opened.", "methods": {"RPA": "Exact exchange and the RPA's correlation on PBEsol's orbitals, with PAW, cutoffs of 570 eV for the orbitals and 200 eV for the response, and the DFT code's own corrections for that cutoff and for the mesh. It takes the whole slab, without spin, in a cell 24 Å high, with a shifted 2×2 mesh, and the free adsorbate in a box, spin-polarised, with 1 unpaired electron. The slab has Fermi–Dirac smearing of 0.1 eV.", "the functionals": "Plane-wave PAW DFT, with a dipole correction and Gaussian smearing of 0.2 eV, extrapolated to none. r²SCAN+rVV10 relaxed the slabs at a cutoff of 570 eV with a shifted 2×2 mesh, and their energies are single points with a shifted 3×3 mesh. rev-vdW-DF2, vdW-DF2 and RPBE each relaxed the lowest structure and its references again, with no search of its own (so a looser form may be lower in it) and with the slab scaled to its own lattice, at 510 eV (570 for vdW-DF2). The free adsorbate is in a box, at Γ with 0.01 eV of smearing. The DFT code's cutoffs are the middle of a smooth edge, and its single points have its search for lower electronic states. The slab's runs have no spin, and that with the adsorbate was tested for a magnetic state."}, "known_errors": {"beyond DFT": "This sort of face and adsorbate is unchecked against measurements. In tests of convergence alone, a finer mesh or a higher response cutoff moved the RPA by 0.01 eV (1%) on average.", "the functionals": "This sort of face wasn't checked against measurements. On others r²SCAN+rVV10 mostly bound small adsorbates too strongly, with mean errors of 23% for atoms, radicals and CO on bare metals, 31% for other molecules there and 41% on bare conducting compounds. Against the RPA on its own structures, on Cu, Ru, Mo and TiN, r²SCAN+rVV10 bound molecules more strongly by 0.42 eV on average (44%, in 38 cases), and atoms and radicals by 0.45 eV (12%, in 17). rev-vdW-DF2 did so by 21% and 13%. In 70 random cases, two searches that were at least as thorough as this one differed by over 0.05 eV in five (by up to 1.2 eV, or about 50%), and in a sixth only one of them found a minimum with the molecule whole. So a lower structure is missed in a few per cent or more. In 25 cases, 1.3 to 2 times the area moved the energy by 0.02 eV on average (1%), and 0.19 at most. On ten metallic faces two more held layers moved CO's and O's energies by 0.06 eV on average (2%), and by 0.13 at most."}, "notes": ["The full, ordered layer is an idealised ending."], "adsorption_energy_eV": {"RPA": -4.3, "r²SCAN+rVV10": -5.09, "rev-vdW-DF2": -5.13, "vdW-DF2": -5.71, "RPBE": -5.07}, "agreement": "All the methods agree on the sign.", "structure": {"about": "In Å, from the slab's nearest atom, with z along the outward normal.", "cell_ang": [[10.347, 0.0, 0.0], [-5.174, 8.961, 0.0], [0.0, 0.0, 26.0]], "adsorbate": ["F 0.00 0.00 1.75"], "nearest_atoms_of_the_slab": ["Ti 0.00 0.00 0.00", "O 1.73 0.00 -0.63", "O -0.86 -1.49 -0.63", "O -0.86 1.50 -0.63", "O 1.72 -2.99 -0.75", "O -3.45 0.00 -0.75", "O 1.72 2.99 -0.75", "Ti 2.54 -1.47 -1.77", "Ti -2.54 1.46 -1.77", "Ti 0.02 -2.93 -1.77", "N 0.89 1.54 -2.97", "N -1.78 0.00 -2.97", "N 0.89 -1.55 -2.97"]}, "run_times": ["the RPA on PBEsol's orbitals, in the DFT code, 2 runs (108 to 109 atoms): 159 to 160 s each on one H200.", "the RPA on PBEsol's orbitals, in the DFT code (1 atoms): 12 s on one H100."]}